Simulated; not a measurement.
{"formula": "Hf2ZrNi4Sb4", "space_group": "I-42m", "property": "effective masses", "method": {"name": "r²SCAN without spin–orbit coupling or phonons, as the bare bands' conductivity masses, averaged over each edge's carriers at 300 K", "program": "The DFT code and BoltzTraP2 26.3.1", "known_error": "We have no test on the edges of a gap that may lie between d levels, whose masses depend strongly on the functional."}, "notes": ["A carrier's mass is the harmonic mean over directions.", "The distance to the next band is the least at one k-point, among the states within 0.1 eV of the edge.", "Coordinates of k are in the reciprocal axes of the conventional cell."], "caution": "The crystal's structure or ground state is in some doubt; see the notes after the results.", "structure": {"cell": {"a": 6.053, "c": 11.943}, "sites": [["Hf", "4d", 0, 0.5, 0.25], ["Zr", "2a", 0, 0, 0], ["Ni", "8i", 0.2399, 0.2399, 0.1298], ["Sb", "4c", 0, 0.5, 0], ["Sb", "4e", 0, 0, 0.2631]], "relaxed_in": "r²SCAN", "starting_structure": "a calculated one from the Open Quantum Materials Database"}, "values": {"electron_mass_mₑ": 0.85, "electron_masses_by_direction_mₑ": {"in the ab plane": 1.4, "along c": 0.48}, "electron_density_of_states_mass_mₑ": 2.2, "effective_density_of_conduction_states_at_300_K_per_cm3": 8e+19, "conduction_bottom_at": "near k = (0.08, 0, 1)", "distance_to_the_next_conduction_band_eV": 0.0, "hole_mass_mₑ": 0.73, "hole_masses_by_direction_mₑ": {"in the ab plane": 0.54, "along c": 2.6}, "hole_density_of_states_mass_mₑ": 2.5, "effective_density_of_valence_states_at_300_K_per_cm3": 1e+20, "valence_top_at": "zone-boundary point k = (0.5, 0.5, 0)", "distance_to_the_next_valence_band_eV": 0.0}, "ground_state": {"method": "r²SCAN", "program": "dft", "energy_above_hull_meV_per_atom": 0, "magnetic_order": "none"}, "notes_on_the_results": {"notes": ["The remaining notes are on the crystal's structure and ground state.", "Without spin–orbit coupling, a narrow gap in r²SCAN of a compound of Sb, Te, Hg or Tl can be too wide as well as too narrow."]}, "run_times": {"this_property": ["r²SCAN single point with band energies (11 atoms, 5×5×5 k-mesh, bands at 30 k-points): 23 s on 4 vCPUs (AMD EPYC).", "r²SCAN single point with band energies, 5 runs (11 atoms, 5×5×5 k-mesh): from 25 s (bands at 190 k-points) to 39 s (bands at 320 k-points) on 16 vCPUs (AMD EPYC), summing to 2.6 min.", "BoltzTraP2, band interpolation and Boltzmann transport (11 atoms, 8 bands, 671 irreducible k-points): 22 s on 4 vCPUs (AMD EPYC).", "Together these used 45 vCPU-minutes."]}}